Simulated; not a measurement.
{"material": "amorphous ScYO₃ on 4H-SiC", "family": "amorphous insulators on GaN and silicon carbide", "design": {"channel": "4H-SiC", "host": "Y", "guest": "Sc", "share": 0.5, "nitrogen": 0}, "what": "one cell of amorphous ScYO₃", "formula": "Sc20Y20O60", "method": "Quenched from the melt with the learned potential PET-MAD, which also gave the vibrations, and relaxed with its cell in r²SCAN (our DFT code). The gap with vibrations is from one snapshot, so its difference from the gap at rest is noisy. A gap is at Γ. It passes over one filled level for every 20 anions, and up to as many empty ones that are spread over fewer than ten atoms. The optical permittivity is from r²SCAN in VASP.", "check_against_measurements": {"summary": "Barriers for holes were compared with 18 photoemission values from three groups, mostly of simple oxides on GaN. A change of insulator within one group's values was 0.63 eV off, against 1.03 eV for predicting no change, but among the metal oxides alone it was hardly better than predicting no change. Barriers for electrons failed the same check (1.6 eV off, no better than no change), and oxynitrides, the interface's own dipole and the other properties are unchecked.", "properties": {"barrier for holes": {"bar": "missed, with an error in a change of 0.63 eV, where 0.5 was allowed and predicting no change gives 1.03", "least_change_taken_as_resolved": "0.65 eV"}}, "failed": {"barrier for electrons": "an error in a change of 1.63 eV, against a bar of 0.50 and 1.60 for predicting no change"}}, "known_limit": "Against 12 measured cases on GaN and SiC, ten of this method's conduction edges were within about 0.8 eV, as often high as low. MgO's was about 3 eV too low, and that of an oxide of Al and Ti 1.5 eV too high. So a change in the barrier for electrons between insulators was no better than predicting none.", "caveats": ["By our own rule, a cell is partly crystallised if its cations' strongest Bragg peak is over half a perfect crystal's. Glassy ones have 0.15 to 0.4 of it, and some lie between.", "The hybrid's gaps of these glasses can miss those of real films by about 2 eV either way. Silica's is 9.9 eV against a measured 8.9 (Afanas'ev and Stesmans, 2000), and MgO's barriers on GaN are 2.3 eV for holes and 0.1 for electrons, against a measured 1.2 and 2.8 (Supardan and colleagues, 2019)."], "quench_ps": 13.8, "partly_crystallised": false, "density_g_cm3": 4.384, "optical_permittivity_zz": 3.936, "gap_ev": {"r2scan": 4.188, "hse06": 5.258, "dielectric_dependent_pbe0": 6.04, "dielectric_dependent_pbe0_with_vibrations": 5.972}, "cations": {"Sc": {"anions_around": 5.7, "median_bond_angstrom": 2.102}, "Y": {"anions_around": 6.5, "median_bond_angstrom": 2.305}}, "largest_force_left_ev_angstrom": 0.032, "structure_from_learned_potential": {"lattice_angstrom": [[11.143, 0.0, 0.0], [0.0, 11.143, 0.0], [0.0, 0.0, 11.143]], "sites_fractional": [["O", 0.2034, 0.6761, 0.2358], ["Sc", 0.9884, 0.1784, 0.4431], ["Sc", 0.9565, 0.841, 0.7661], ["O", 0.9489, 0.1785, 0.2548], ["Sc", 0.2971, 0.8145, 0.3318], ["O", 0.8222, 0.7006, 0.6706], ["Y", 0.6553, 0.5548, 0.989], ["Sc", 0.4474, 0.0618, 0.8083], ["O", 0.1023, 0.0603, 0.5589], ["Y", 0.6617, 0.8036, 0.7395], ["Y", 0.7373, 0.0471, 0.8695], ["O", 0.2599, 0.4993, 0.6789], ["O", 0.1461, 0.9171, 0.3269], ["O", 0.888, 0.0206, 0.4416], ["O", 0.029, 0.8004, 0.6025], ["Sc", 0.054, 0.7958, 0.2101], ["O", 0.8906, 0.9139, 0.9206], ["O", 0.5694, 0.1756, 0.8926], ["Sc", 0.8006, 0.5832, 0.2405], ["O", 0.6527, 0.8603, 0.9331], ["O", 0.5332, 0.4471, 0.4377], ["Sc", 0.3117, 0.0491, 0.0504], ["O", 0.229, 0.5039, 0.9491], ["O", 0.1655, 0.1668, 0.3581], ["O", 0.9436, 0.9443, 0.1641], ["O", 0.3311, 0.0122, 0.6687], ["O", 0.6173, 0.6169, 0.7984], ["O", 0.2484, 0.4205, 0.4087], ["O", 0.4096, 0.6901, 0.9957], ["Y", 0.1087, 0.5183, 0.3279], ["Y", 0.0147, 0.5724, 0.9623], ["Y", 0.0227, 0.0367, 0.977], ["O", 0.0352, 0.5579, 0.5262], ["O", 0.1077, 0.957, 0.8181], ["O", 0.9813, 0.376, 0.0234], ["O", 0.07, 0.2314, 0.8242], ["Y", 0.1696, 0.3169, 0.9876], ["O", 0.9224, 0.4433, 0.2953], ["Sc", 0.5235, 0.8261, 0.0581], ["Y", 0.6275, 0.318, 0.7454], ["O", 0.7473, 0.407, 0.8821], ["O", 0.1626, 0.1537, 0.0971], ["O", 0.9721, 0.4655, 0.7941], ["Y", 0.2499, 0.8112, 0.9067], ["Sc", 0.8522, 0.4106, 0.4768], ["O", 0.696, 0.2246, 0.1975], ["Y", 0.5932, 0.2695, 0.3848], ["Y", 0.611, 0.5715, 0.5556], ["Sc", 0.1805, 0.1029, 0.7351], ["O", 0.5544, 0.7616, 0.5775], ["Y", 0.1065, 0.3811, 0.6723], ["Y", 0.7849, 0.0558, 0.2633], ["O", 0.0891, 0.7112, 0.8366], ["Sc", 0.8089, 0.549, 0.7697], ["O", 0.3846, 0.9548, 0.4266], ["O", 0.789, 0.1938, 0.7435], ["Y", 0.3448, 0.5315, 0.1115], ["Y", 0.3799, 0.3742, 0.55], ["O", 0.753, 0.4482, 0.6269], ["O", 0.7733, 0.5861, 0.4233], ["O", 0.3367, 0.7459, 0.7409], ["O", 0.4874, 0.4459, 0.9733], ["Y", 0.1777, 0.6712, 0.6393], ["Sc", 0.4041, 0.8528, 0.5905], ["O", 0.5821, 0.9889, 0.7154], ["O", 0.1712, 0.9155, 0.0695], ["Sc", 0.5042, 0.9987, 0.2804], ["O", 0.2884, 0.745, 0.4959], ["Sc", 0.0898, 0.0668, 0.231], ["Sc", 0.2923, 0.296, 0.2832], ["Y", 0.7203, 0.0814, 0.576], ["Sc", 0.0299, 0.9163, 0.4722], ["Sc", 0.8648, 0.3195, 0.16], ["Sc", 0.2832, 0.1018, 0.4939], ["O", 0.3978, 0.2172, 0.4129], ["O", 0.7397, 0.4523, 0.1383], ["O", 0.8616, 0.1607, 0.9867], ["O", 0.9958, 0.3229, 0.5335], ["Sc", 0.908, 0.6804, 0.5122], ["O", 0.4085, 0.9391, 0.943], ["O", 0.835, 0.6503, 0.9243], ["Y", 0.8032, 0.813, 0.0611], ["O", 0.7915, 0.2484, 0.4416], ["O", 0.9642, 0.7657, 0.366], ["O", 0.6511, 0.9419, 0.1661], ["O", 0.9449, 0.6688, 0.1382], ["Sc", 0.8937, 0.2963, 0.8677], ["O", 0.4307, 0.123, 0.1619], ["O", 0.193, 0.4104, 0.1731], ["O", 0.297, 0.1504, 0.895], ["O", 0.4355, 0.3722, 0.2001], ["Y", 0.405, 0.5595, 0.8183], ["O", 0.6318, 0.0589, 0.3916], ["O", 0.417, 0.8579, 0.204], ["Y", 0.548, 0.273, 0.0738], ["O", 0.6698, 0.6873, 0.137], ["O", 0.2494, 0.2404, 0.6272], ["O", 0.8132, 0.9421, 0.703], ["O", 0.5766, 0.224, 0.5849], ["O", 0.4963, 0.453, 0.6843]]}, "structure_after_r2scan": {"lattice_angstrom": [[10.993, 0.218, 0.151], [0.218, 11.27, 0.089], [0.151, 0.089, 11.126]], "sites_fractional": [["O", 0.2081, 0.6717, 0.2392], ["Sc", 0.9883, 0.1801, 0.4427], ["Sc", 0.9586, 0.8391, 0.7684], ["O", 0.9496, 0.1798, 0.2561], ["Sc", 0.3, 0.8147, 0.3263], ["O", 0.8278, 0.7012, 0.6786], ["Y", 0.6476, 0.559, 0.9943], ["Sc", 0.4454, 0.0648, 0.8047], ["O", 0.1016, 0.0612, 0.5583], ["Y", 0.6616, 0.8062, 0.7405], ["Y", 0.7378, 0.0464, 0.8653], ["O", 0.2581, 0.4924, 0.6804], ["O", 0.1455, 0.9131, 0.326], ["O", 0.8875, 0.0271, 0.4424], ["O", 0.0315, 0.7984, 0.6024], ["Sc", 0.0532, 0.7948, 0.2129], ["O", 0.8912, 0.9111, 0.9236], ["O", 0.5663, 0.1747, 0.8903], ["Sc", 0.7976, 0.5865, 0.2426], ["O", 0.6524, 0.8618, 0.9339], ["O", 0.5372, 0.4507, 0.4401], ["Sc", 0.3156, 0.0381, 0.055], ["O", 0.2285, 0.4999, 0.9517], ["O", 0.1714, 0.1617, 0.3539], ["O", 0.9441, 0.9457, 0.1645], ["O", 0.333, 0.0082, 0.6662], ["O", 0.6156, 0.6189, 0.7988], ["O", 0.253, 0.4112, 0.4106], ["O", 0.4152, 0.6854, 0.0009], ["Y", 0.112, 0.5111, 0.3305], ["Y", 0.0143, 0.5686, 0.9626], ["Y", 0.021, 0.0316, 0.9795], ["O", 0.0393, 0.5602, 0.5241], ["O", 0.1087, 0.9528, 0.8163], ["O", 0.9807, 0.3712, 0.0238], ["O", 0.0693, 0.2319, 0.8207], ["Y", 0.1725, 0.3091, 0.9841], ["O", 0.9224, 0.4461, 0.2942], ["Sc", 0.5198, 0.8244, 0.0574], ["Y", 0.6277, 0.321, 0.7489], ["O", 0.7423, 0.4058, 0.8882], ["O", 0.1586, 0.145, 0.0915], ["O", 0.9724, 0.4653, 0.7959], ["Y", 0.2476, 0.8135, 0.9016], ["Sc", 0.849, 0.4144, 0.4767], ["O", 0.6994, 0.2277, 0.1957], ["Y", 0.5957, 0.2776, 0.3752], ["Y", 0.606, 0.574, 0.5597], ["Sc", 0.1761, 0.1009, 0.7325], ["O", 0.5601, 0.7667, 0.5775], ["Y", 0.1047, 0.3809, 0.6658], ["Y", 0.7876, 0.0565, 0.2618], ["O", 0.0901, 0.7083, 0.8381], ["Sc", 0.8055, 0.5488, 0.7742], ["O", 0.3854, 0.9503, 0.4223], ["O", 0.7909, 0.1955, 0.741], ["Y", 0.3432, 0.5246, 0.1127], ["Y", 0.3877, 0.3662, 0.5543], ["O", 0.7532, 0.4518, 0.6316], ["O", 0.774, 0.5921, 0.4273], ["O", 0.3366, 0.7394, 0.7367], ["O", 0.4862, 0.4412, 0.9721], ["Y", 0.1802, 0.6663, 0.6366], ["Sc", 0.4008, 0.849, 0.5867], ["O", 0.5883, 0.9941, 0.7151], ["O", 0.1714, 0.9093, 0.0675], ["Sc", 0.5025, 0.0111, 0.28], ["O", 0.2923, 0.7434, 0.492], ["Sc", 0.0914, 0.0656, 0.232], ["Sc", 0.3007, 0.2889, 0.2818], ["Y", 0.7166, 0.0868, 0.5751], ["Sc", 0.0292, 0.9178, 0.4754], ["Sc", 0.8659, 0.3247, 0.1654], ["Sc", 0.2864, 0.1011, 0.4937], ["O", 0.4065, 0.2089, 0.4102], ["O", 0.737, 0.4589, 0.1454], ["O", 0.8581, 0.1568, 0.9837], ["O", 0.0002, 0.328, 0.5224], ["Sc", 0.9076, 0.6841, 0.5144], ["O", 0.4083, 0.9348, 0.9344], ["O", 0.8288, 0.6448, 0.9316], ["Y", 0.7994, 0.8142, 0.0647], ["O", 0.7898, 0.2565, 0.4427], ["O", 0.9589, 0.7764, 0.37], ["O", 0.6514, 0.9454, 0.1695], ["O", 0.9438, 0.6713, 0.1427], ["Sc", 0.8923, 0.2937, 0.8697], ["O", 0.4244, 0.1347, 0.1579], ["O", 0.196, 0.4009, 0.1733], ["O", 0.2924, 0.145, 0.8924], ["O", 0.4463, 0.3723, 0.2062], ["Y", 0.3994, 0.5564, 0.8216], ["O", 0.6316, 0.0675, 0.3904], ["O", 0.4023, 0.8894, 0.1879], ["Y", 0.5522, 0.2715, 0.0688], ["O", 0.6596, 0.6932, 0.1393], ["O", 0.2508, 0.2353, 0.6253], ["O", 0.8174, 0.942, 0.7018], ["O", 0.5676, 0.2313, 0.5906], ["O", 0.4953, 0.4567, 0.6854]]}, "run_times": ["r²SCAN and HSE06 on the channel's crystal in our DFT code (8 atoms): 8 s on 16 vCPUs (Intel Xeon).", "melt, quench and vibrations of the glass with PET-MAD, 6 runs (100 atoms): 1,968 to 2,043 s each on 4 vCPUs (AMD EPYC).", "r²SCAN relaxation of the glass in our DFT code, 6 runs (100 atoms): 74 to 296 s each on 16 vCPUs (AMD EPYC).", "levels of the glass in our DFT code, once with HSE06 and twice with dielectric-dependent PBE0, 6 runs (100 atoms): 212 to 437 s each on 16 vCPUs (AMD EPYC, Intel Xeon).", "melt and quench of the insulator on the channel with PET-MAD, 10 runs (275 atoms): 1,069 to 1,766 s each on 16 vCPUs (AMD EPYC).", "r²SCAN relaxation of the stack in our DFT code, 10 runs (371 atoms): 182 to 312 s each on 16 vCPUs (AMD EPYC, Intel Xeon)."]}